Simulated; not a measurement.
{"formula": "Pb13O10Br6", "space_group": "C2/c", "property": "refractive index and optical absorption", "method": {"name": "r²SCAN by independent particles, moved to HSE06's gap, without excitons, local fields, phonons or spin–orbit coupling", "program": "dft", "known_error": "In our tests on 54 crystals with direct gaps over 1.2 eV, it missed the refractive index measured below the gap by 3% on average, while Abbe numbers were about a quarter too high, and absorption near the edge was often only half the measured."}, "notes": ["If p, d or f levels of Pb form a band edge, spin–orbit coupling mixes them, which can brighten a weak or forbidden transition, though not one that parity forbids, and can shrink the spread between polarisations.", "The onsets share the error of HSE06's gap. In our tests on 150 semiconductors to which it gave 1 to 4 eV, HSE06 missed the measured gap by 0.3 eV on average, and was up to about 1 eV too narrow in ionic ones.", "In our tests on five halides of Tl or Pb, HSE06's gap with the coupling was 0.4 to 1.0 eV narrower than the measured one.", "The remaining notes are on the crystal's structure and ground state.", "The gap in r²SCAN is typically 20 to 30% too narrow, by our tests.", "With spin–orbit coupling a gap in r²SCAN is usually too narrow, so it needn't be nearer the real one than the gap without."], "caution": "Some of these results are doubtful; see the notes after them.", "values": {"refractive_index_at_long_wavelengths": 2.24, "electronic_permittivity": 5.0, "refractive_index_at_589_nm": 2.35, "refractive_index_at_589_nm_by_polarisation": {"along b": 2.33, "at 48° from a": 2.34, "at 40° from c": 2.37}, "birefringence_at_long_wavelengths": 0.045, "birefringence_at_589_nm": 0.046, "abbe_number": 14, "onset_of_direct_absorption_at_1_per_μm_eV": 3.07, "onset_above_band_gap_eV": 0.12, "onset_of_direct_absorption_at_10_per_μm_eV": 4.05, "direct_absorption_at_589_nm_per_μm": 0, "efficiency_of_an_ideal_solar_cell_0.5_μm_thick_by_direct_absorption_percent": 3.7}, "structure": {"cell": {"a": 16.525, "b": 7.302, "c": 24.211, "beta": 98.33}, "sites": [["Pb", "4e", 0, 0.2181, 0.25], ["Pb", "8f", 0.0474, 0.2388, 0.0114], ["Pb", "8f", 0.0824, 0.0718, 0.6314], ["Pb", "8f", 0.1051, 0.2173, 0.7934], ["Pb", "8f", 0.1356, 0.0752, 0.4185], ["Pb", "8f", 0.1763, 0.4308, 0.1493], ["Pb", "8f", 0.2337, 0.3956, 0.9384], ["O", "8f", 0.0096, 0.0093, 0.9419], ["O", "8f", 0.0234, 0.003, 0.3169], ["O", "8f", 0.1409, 0.1883, 0.0977], ["O", "8f", 0.172, 0.1554, 0.9817], ["O", "8f", 0.1952, 0.1484, 0.8656], ["Br", "8f", 0.0308, 0.4725, 0.8686], ["Br", "8f", 0.161, 0.3417, 0.5401], ["Br", "8f", 0.1861, 0.1661, 0.2503]], "relaxed_in": "r²SCAN", "starting_structure": "a calculated one from the Materials Project"}, "ground_state": {"method": "r²SCAN", "program": "dft", "energy_above_hull_meV_per_atom": 0, "magnetic_order": "none"}, "notes_on_the_results": {"notes": ["Every transition is moved up by 0.50 eV, which makes the least direct gap 2.96 eV, as in HSE06. That is also its band gap, to within 0.02 eV.", "The transition across r²SCAN's least direct gap, at Γ, is weak: its Kane energy 2|p|²/m is 0.72 eV, as a mean over polarisations. The first transition at that point whose mean Kane energy is 1 eV or more lies 1.03 eV higher.", "Some polarisation reaches 1 per μm at 2.98 eV, and at 3.59 eV all of them do, a spread of 0.61 eV. The first polarisation lies along b and the last perpendicular to the ab plane, 90° apart.", "Up to 10 eV, the mean ε₂, smoothed by 0.1 eV, has a peak of 8.4 at 5.6 eV.", "Sunlight (AM1.5G) offers 2.2 mA/cm² above the band gap of 2.94 eV, of which a film 500 nm thick on a mirror, with no reflection at its front, absorbs 1.5. With only the radiative loss of a perfect absorber with that gap, a film's efficiency would be 3.7%.", "Spin–orbit coupling, which is left out, narrows the least direct gap by 0.10 eV, and may move the onsets by as much.", "The remaining notes are on the crystal's structure and ground state.", "The ground state's band edges weren't searched for again with spin–orbit coupling, so its gap with that may be too wide."]}, "run_times": {"this_property": ["HSE06 single point with band energies (58 atoms, 5 k-points, bands at 3 k-points): 2.1 min on 32 vCPUs (Intel Xeon).", "r²SCAN single point with independent-particle optics (58 atoms, 12 k-points, 545 bands, k·p interpolation between the k-points): 3.4 min on 16 vCPUs (Intel Xeon).", "r²SCAN single point with independent-particle optics (58 atoms, 12 k-points, 1 k-point for the optics, 99 empty bands): 99 s on 16 vCPUs (Intel Xeon).", "Together these used 2.5 vCPU-hours."]}}